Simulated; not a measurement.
{"formula": "RbAg3S2", "space_group": "C2/m", "property": "point defect", "of": {"defect": "Dy on Ag's site", "site": ["Ag", "4i", 0.4025, 0, 0.3493]}, "method": {"name": "HSE06 supercell at one k-point, with the atoms held where r²SCAN left them after a search in PBEsol, and corrected for its size, with the 4f electrons of Dy held in the core, as many as Dy³⁺ has", "program": "VASP 6.6.1, with our DFT code for the band gap and the permittivities, and pydefect 0.10.1 for the correction", "known_error": "This sort of defect wasn't checked systematically, but donors' levels deeper than 0.1 eV were 0.3 eV from measured ones on average, and anion vacancies' 0.5 eV; any level at which the 4f shell of Dy gains or loses an electron is missing, and so is any charge that needs one."}, "notes": ["Charges from +2 to 0 were calculated, in a supercell of 48 atoms whose images lie 9.8 Å apart. There, at one mean-value k-point, away from Γ, VASP relaxed twelve defect structures with PBEsol, and then, with r²SCAN, the best at each charge that the defect held. A relaxation stops, often at its first step in the second functional, once it is predicted to gain under 4 meV more in the first or 8 meV in the second, and that gain is counted. One that runs out of steps may have up to 50 meV left. The size correction (after Kumagai and Oba) uses a static permittivity of 10.2 to 16.2 by axis. Of three sites it is on the one that is lowest at a charge of +2, by 0.23 and 0.30 eV in PBEsol. Its other charges were started only there, and on another site its levels may differ.", "Only the nearest neighbours are listed, so longer bonds may be left out.", "A shallow level's depth isn't the hybrid's own, since the model takes its mass and permittivity from the study in r²SCAN.", "The remaining notes are on the crystal's structure and ground state.", "r²SCAN puts Cu's and Ag's filled d levels too high, so such a compound's gap is typically 0.6 to 1.1 eV too narrow, and can close."], "caution": "Some of these results are doubtful; see the notes after them.", "values": {"host_band_gap_eV": 1.15, "stable_charges": [2, 1, 0], "further_charges_may_be_stable": true, "transition_levels": [{"charges": "+2/+1", "above_valence_band_eV": 1.06, "below_conduction_band_eV": 0.08, "kind": "shallow donor"}, {"charges": "+1/0", "above_valence_band_eV": 1.12, "below_conduction_band_eV": 0.02, "kind": "shallow donor"}]}, "structure": {"cell": {"a": 16.073, "b": 4.298, "c": 8.858, "beta": 114.34}, "sites": [["Rb", "4i", 0.1329, 0, 0.0414], ["Ag", "4i", 0.0604, 0, 0.4054], ["Ag", "4i", 0.3111, 0, 0.5865], ["Ag", "4i", 0.4025, 0, 0.3493], ["S", "4i", 0.1967, 0, 0.704], ["S", "4i", 0.4805, 0, 0.773]], "relaxed_in": "r²SCAN", "starting_structure": "a calculated one from the Materials Project"}, "ground_state": {"method": "r²SCAN", "program": "our DFT code", "energy_above_hull_meV_per_atom": 9, "magnetic_order": "none"}, "notes_on_the_results": {"notes": ["VASP then ran HSE06 on two of the defect's structures and on the perfect cell, with the atoms held. Those are the states that were stable in r²SCAN or might become so, and the hybrid hasn't tested any other charge. The valence-band top is the perfect cell's highest level, moved by r²SCAN's step from its k-point to the true top, and the gap of 1.1 eV is HSE06's by our DFT code.", "As the Fermi level rises through the gap, the defect's charge goes from +2 to +1, then 0. (+2/+1) is shallow: no deeper state of its electron was found, and a hydrogen-like model with a calculated band mass of 0.26 free-electron masses binds it by roughly 0.084 eV. (+1/0) is shallow: no deeper state of its electron was found, and a hydrogen-like model with a calculated band mass of 0.26 free-electron masses binds it by roughly 0.021 eV. No negative state was found to be stable in the gap.", "Counting from the valence-band top, the study from r²SCAN's energies, in the same gap, has (+2/+1) shallow, about 0.084 eV from the conduction-band bottom by a hydrogen-like model; (+1/0) shallow, about 0.021 eV from the conduction-band bottom by a hydrogen-like model.", "At a charge of +2, it has 4 S at 2.60 to 2.65 Å and 2 Ag at 3.07 Å, where Ag had 3 S at 2.53 to 2.60 Å and 3 Ag at 2.94 to 3.02 Å (of which 1 Ag is now 3.23 Å away), and one Ag atom has moved 0.7 Å away from the defect's site.", "In HSE06 some of the charge is in a band at a charge of +1, so that state is left out.", "The 4f electrons of Dy are held in the core, so any band edge, level or trapping that they would bring is left out. No run was made at a negative charge, since the search stops where PBEsol shows no level of the defect's own for more electrons, so such a state isn't ruled out.", "These further numbers aren't settled. A state at a charge of +1 isn't counted, since some of the charge is in a band. If it is counted, then by HSE06's own states, at +2 and +1, (+2/+1) lies 0.25 eV inside the conduction band. The energy of so spread an electron depends on the cell. At its one k-point, the perfect crystal's lowest empty level lies 0.63 eV above the conduction-band bottom, and the electron gains up to 0.12 eV by exchange with itself.", "The remaining notes are on the crystal's structure and ground state.", "Another structure of this formula, one from OQMD in space group P-3m1, lies 6 meV per atom below the crystal."]}, "run_times": {"this_property": ["Our DFT code, r²SCAN single point (12 atoms, 36 k-points): 8 s on 4 vCPUs (AMD EPYC).", "Our DFT code, HSE06 single point with band energies (12 atoms, 60 k-points, bands at 3 k-points): 2.3 min on 16 vCPUs (AMD EPYC).", "Our DFT code, r²SCAN single point with band energies (12 atoms, 80 k-points, bands at 4 k-points): 14 s on 4 vCPUs (AMD EPYC).", "Our DFT code, r²SCAN DFPT Γ-point phonons, permittivity and Born charges with their ground state (12 atoms, 144 k-points, 576-point k-mesh for the density and further k-points of its own for the field's response): 3.9 min on 16 vCPUs (AMD EPYC).", "pydefect, finite-size charge corrections, 10 runs: 2 to 3 s each on 4 vCPUs, summing to 23 s.", "Its runs, timed or not, include those on the perfect crystal, and the semilocal search for the defect's structures."]}}